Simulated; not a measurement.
{"formula": "AlTiO3", "space_group": "P1", "property": "surface energy and band edges", "of": {"face": "(0 1 1)", "terminations": ["O, with O at 0.08 Å and AlTi at 0.42 Å beneath it as cut", "O, with O at 0.15 Å and Ti at 0.36 Å beneath it as cut"]}, "method": {"name": "r²SCAN+U (U = 1.4 eV on Ti) on a slab", "program": "dft"}, "notes": ["The cut breaks 7.5 Al–O (1.86 to 1.88 Å) and 7.5 Ti–O (1.94 to 2.03 Å) bonds per nm², for the two new faces together.", "The slab's two sides differ, so its energy and stress are their means, and any pair of numbers is in the order of the terminations.", "With a U, the d or f electrons at a face may have several states, and no other was sought.", "The slab is bare and stoichiometric. A learned potential (PET-OMat) chose its cut.", "The remaining notes are on the crystal's structure and ground state.", "The crystal's structure is within 0.1 Å of space group P-1.", "r²SCAN+U can choose the wrong magnetic order, or give one to a crystal that really has none.", "A U can give moments to a compound with one d electron that really has none, as it does the metal SrVO₃, and VO₂, whose ions really pair.", "With a U, an order of the d orbitals can distort a crystal far more than it really does."], "caution": "Some of these results are doubtful; see the notes after them.", "structure": {"cell": {"a": 4.926, "b": 4.933, "c": 5.328, "alpha": 63.46, "beta": 63.83, "gamma": 60.2}, "sites": [["Al", "1a", 0, 0, 0], ["Al", "1a", 0.3038, 0.3044, 0.0909], ["Ti", "1a", 0.5147, 0.5011, 0.4851], ["Ti", "1a", 0.7854, 0.8113, 0.6061], ["O", "1a", 0.1069, 0.7061, 0.8117], ["O", "1a", 0.2078, 0.5893, 0.2889], ["O", "1a", 0.3817, 0.0916, 0.8098], ["O", "1a", 0.6009, 0.9258, 0.2712], ["O", "1a", 0.7113, 0.3762, 0.8073], ["O", "1a", 0.9366, 0.199, 0.2771]], "relaxed_in": "r²SCAN+U (U = 1.4 eV on Ti)", "starting_structure": "a calculated one from the Alexandria database", "slab": {"atoms": 100, "thickness_A": 18.1, "surface_cell": {"a": 7.25, "b": 7.38, "gamma": 95.3}}}, "values": {"mean_surface_energy_J_per_m2": null, "ionisation_energy_eV": null, "electron_affinity_eV": null}, "ground_state": {"method": "r²SCAN+U", "program": "dft", "energy_above_hull_meV_per_atom": 33, "magnetic_order": "antiferromagnetic"}, "notes_on_the_results": {"notes": ["Those differ slightly, which adds to the error of any difference between the runs, and can by itself fail a check.", "As cut, the slab has an electric field inside, from a polar cut or from charge that passes between its sides, and it wasn't relaxed. Another termination of this face needn't have one. Such a field tilts a slab's levels, and makes its energy depend on its thickness. So its figures are unreliable, and none is given as a value.", "The remaining notes are on the crystal's structure and ground state.", "The crystal's relaxation began in space group R-3 with 10 atoms in the primitive cell, and didn't keep that symmetry."], "on_the_method": {"known_error": "None applies, since it gives no value."}}, "run_times": {"this_property": ["The learned potential PET-OMat, first guess at the structure, which DFT may not use (20 atoms): 10 s on 4 vCPUs (AMD EPYC).", "The learned potential PET-OMat, screening and relaxations of candidate slabs, 6 runs: from 57 s (at most 96 atoms, 1 face) to 7.6 min (at most 200 atoms, 6 faces) on 16 vCPUs (AMD EPYC), summing to 16 min.", "r²SCAN+U single point, 23 runs (spin-polarised): from 12 s (20 atoms, 63 k-points) to 19 min (100 atoms, 66 k-points, cell with vacuum) on 16 vCPUs, summing to 1.9 h.", "r²SCAN+U single point (100 atoms, 64 k-points, spin-polarised, cell with vacuum): 38 min on 32 vCPUs (AMD EPYC).", "r²SCAN+U relaxation in a fixed cell, 3 runs (spin-polarised): from 31 s (20 atoms, 90 k-points, 6 steps) to 3.1 min (100 atoms, 8 k-points, cell with vacuum, 7 steps) on 16 vCPUs (AMD EPYC), summing to 4.9 min.", "r²SCAN+U single point with band energies, 2 runs (spin-polarised): 11 s (20 atoms, 48 k-points, bands at 1 k-point) and 5.1 min (100 atoms, 24 k-points, bands at 29 k-points, cell with vacuum) on 16 vCPUs (AMD EPYC).", "HSE06 single point with band energies (20 atoms, 48 k-points, bands at 2 k-points, spin-polarised): 1.8 min on 16 vCPUs (AMD EPYC).", "HSE06 single point (60 atoms, 8 k-points, spin-polarised, cell with vacuum): 97 min on 16 vCPUs (AMD EPYC).", "r²SCAN+U single point, with its SCF unconverged (100 atoms, 15 k-points, spin-polarised, cell with vacuum): 44 min on 16 vCPUs (AMD EPYC).", "r²SCAN+U single point, 2 runs (100 atoms, spin-polarised, cell with vacuum): 41 min (66 k-points) and 2.3 h (15 k-points) on 32 vCPUs.", "Together these used 191 vCPU-hours.", "These runs were for 7 cuts of its faces together."]}}